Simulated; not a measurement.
{"formula": "AgAsF6", "space_group": "P-31c", "property": "band gap", "method": {"name": "HSE06, without phonons or spin–orbit coupling, but for the values that name the coupling", "program": "dft", "known_error": "In our tests on ten ionic halides to which it gave 4 to 6 eV, HSE06 was 1.1 to 2.6 eV narrower than the measured band gap."}, "values": {"band_gap_eV": 4.46, "gap_type": "direct", "valence_top_at": "Γ", "conduction_bottom_at": "Γ", "least_direct_gap_eV": 4.46, "band_gap_with_spin_orbit_eV": 4.36}, "structure": {"cell": {"a": 5.153, "c": 9.784}, "sites": [["Ag", "2c", "1/3", "2/3", 0.25], ["As", "2b", 0, 0, 0], ["F", "12i", 0.0349, 0.2918, 0.603]], "relaxed_in": "r²SCAN", "starting_structure": "a calculated one from the Alexandria database"}, "ground_state": {"method": "r²SCAN", "program": "dft", "energy_above_hull_meV_per_atom": 0, "band_gap_eV": 2.87, "magnetic_order": "none"}, "notes_on_the_results": {"notes": ["The gap with spin–orbit coupling is HSE06's, less the 0.10 eV that the coupling takes from the gap in r²SCAN on this structure."]}, "run_times": {"this_property": ["HSE06 single point with band energies (16 atoms, 48 k-points, bands at 2 k-points): 26 s on 16 vCPUs (AMD EPYC).", "r²SCAN+SOC single point with band energies (16 atoms, 48 k-points, with a search for the band edges over many further k-points): 10 s on 16 vCPUs (AMD EPYC).", "Together these used 9.6 vCPU-minutes.", "Of these, the runs added for a study of the band edges with spin–orbit coupling (methods run: r²SCAN+SOC) used 2.7 vCPU-minutes.", "A calculation may also rest on runs that weren't added for it."]}}